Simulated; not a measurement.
{"formula": "Ba2LaZrO6", "space_group": "C2/m", "property": "magnetocrystalline anisotropy and orbital moments", "method": {"name": "r²SCAN with spin–orbit coupling, by second variation with a local stand-in for r²SCAN's exchange–correlation kernel in the spins' response", "program": "dft", "known_error": "On 20 ferromagnetic metals in our tests, given their measured structures and orders, it had the measured easy direction for 15 and the anisotropy constant within a factor of two for 10, but another order can reverse its sign."}, "notes": ["These values belong to the calculated collinear order, which may well not be the real one, and another order would have others.", "The finest k-mesh has 1,728 points, with 100 empty bands and a smearing of 0.1 eV.", "An element's sites are numbered as they come in the structure.", "The remaining notes are on the crystal's structure and ground state.", "r²SCAN can give a metal moments that are too large, or that the real one lacks, and can choose the wrong order."], "caution": "The crystal's structure or ground state is in some doubt; see the notes after the results.", "values": {"anisotropy_constant_MJ_per_m3": null}, "structure": {"cell": {"a": 10.673, "b": 6.163, "c": 6.241, "beta": 124.95}, "sites": [["Ba", "4i", 0.2476, 0, 0.7375], ["La", "2a", 0, 0, 0], ["Zr", "2d", 0, 0.5, 0.5], ["O", "4i", 0.2671, 0, 0.1851], ["O", "8j", 0.0471, 0.2619, 0.3147]], "relaxed_in": "r²SCAN", "starting_structure": "a calculated one from the Alexandria database"}, "ground_state": {"method": "r²SCAN", "program": "dft", "energy_above_hull_meV_per_atom": 127, "magnetic_order": "ferromagnetic"}, "notes_on_the_results": {"notes": ["None of the figures below is given as a value, since it is an oxide or a halide that comes out as a metal, which is often false and then spoils the anisotropy.", "Spin–orbit coupling is added to the collinear state by second variation. In r²SCAN the spin moments within atomic spheres are La 0.03, O1 0.19, O2 0.15 μB. The net spin moment gives μ₀M = 0.07 T.", "The easiest direction comes out as b. Spins along [1 0 0.42] cost 0.049 meV per magnetic atom more, and along [0.22 0 1], the hardest, 0.064. The barrier between the first two is K = 0.280 MJ/m³, to within about 0.081 from the k-points and their smearing.", "Orbital moments within atomic spheres, in second variation, with the spins along b and then along [1 0 0.42], and positive where parallel to the atom's spin: La 0.006 and 0.006; O1 −0.007 and 0.005; O2 −0.002 and −0.003 μB.", "The remaining notes are on the crystal's structure and ground state.", "The crystal's carriers and moments are those of holes in its anions' p bands. A functional without exact exchange spreads such holes too far, and so can a hybrid on the same symmetric structure. A real crystal would probably trap them, on single anions or in bonds between two, and not be a magnetic metal."]}, "run_times": {"this_property": ["r²SCAN single point with force-theorem magnetic anisotropy, 2 runs (10 atoms, 6×6×6 k-mesh, spin-polarised): 43 s and 1.7 min (12×12×12 k-mesh for the non-self-consistent bands) on 16 vCPUs (AMD EPYC).", "pymatgen, Ewald sums of magnetic dipoles: 1 s on 4 vCPUs (AMD EPYC).", "Together these used 38 vCPU-minutes."]}}